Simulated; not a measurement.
{"molecule": "HfMeCl2", "what": "How dichloro(methyl)hafnium ionises, takes up an electron and breaks into ions, in the gas", "formula": "CH3Cl2Hf", "ligands": {"Me": "methyl"}, "about": "Each species is calculated as one molecule in vacuum, in its lowest form found. Molecules are chosen to fill series, and some have never been made.", "series": ["The ions of MMeCl2, in the gas", "The ions of HfCl2X, in the gas", "The ions of HfMeX2, in the gas", "The ions of HfMe₃₋ₙClₙ, in the gas", "The ions of HfMeClₙ, in the gas", "Ions by the loss of Me from MMeCl2, in the gas", "Ions by the loss of X from HfCl2X, in the gas", "Ions by the loss of Me from HfMeX2, in the gas", "Ions by the loss of Me from HfMeClₙ, in the gas", "Ions by the loss of Cl from MMeCl2, in the gas", "Ions by the loss of Cl from HfCl2X, in the gas", "Ions by the loss of X from HfMeX2, in the gas", "Ions by the loss of Cl from HfMeClₙ, in the gas"], "method": {"program": "PySCF 2.15.1, with density fitting. Our own code converges most of its orbitals, by direct minimisation, moves the atoms, and does some of its sums in a faster order.", "structures": "Relaxed in ωB97X-D3(BJ) and def2-TZVP (def2-SVP on C and H past 12 atoms), with core potentials beyond Kr, and with diffuse s and p functions for an anion. Differences of its forces gave the harmonic vibrations. Hirshfeld's charges and spins rest on spherical, spin-restricted Hartree–Fock atoms in their ground configurations, with fractional fillings.", "search": "A neutral's shapes, conformers and spins were searched with the learned potential OrbMol-v2, and then with DFT. Each ion was relaxed in its likely spins, first in def2-SVP, from the neutral's structure, from forms that the potential proposed and, with up to 8 atoms, from stretched and bent ones. It's the lowest form that any start reached, even if its bonds changed. Other isomers weren't searched for, and may lie lower.", "energies": "Differences of single points on those structures, with all electrons and scalar relativity (X2C), in x2c-TZVPPall with diffuse s, p and d functions (on H, x2c-TZVPall with a diffuse s). Each electronic state is the lowest found in ωB97X-D3(BJ), and the other methods start from it. Open shells are unrestricted, and so is a singlet where that was found to lower it. The main method is ωB97M-V, whose VV10 term is added after convergence, and B2GP-PLYP is a double hybrid. Each species has the spin that is lowest in ωB97M-V, unless all three other functionals put another lower. PBE0, and r²SCAN more so, tend to spread a hole or an extra electron too widely, which makes such ions too stable. An anion counts only if it holds its electron, in ωB97M-V and at its own structure, since the energy of one that doesn't depends on the basis.", "CCSD(T)": "On BHandHLYP's determinant of the same state, in x2c-QZVPPall with diffuse s to f functions (on H, x2c-TZVPPall with diffuse s and p). The empty orbitals are cut to the natural ones with fillings over about 10⁻⁴, and MP2 adds the rest. The valence is correlated, with the outer core of groups 1 to 12 and the filled d shell of groups 13 and 14. It isn't extrapolated to a complete basis.", "shared_terms": "Every method's value includes the same spin–orbit shift, from two-component X2C with Boettger's screening, in a split-valence basis, with 30% exact and 70% non-collinear Slater exchange, whose spin part is scaled where a transition metal's spin would otherwise change. In tests that scaling itself lowered a state by up to 0.14 eV (2% of an ionisation energy), and which states had it isn't recorded. The shift can also miss much of a degenerate level's lowering, which matters most in small radicals of heavy metals. Adiabatic values and thresholds are for 0 K, with the same unscaled zero-point energies. Vertical ones have none. An affinity is positive where the anion lies below the neutral.", "neutrals_whose_search_was_refined_in_PBE0-D3(BJ)_in_dft": ["HfMeCl2", "HfCl2", "CH3"]}, "checks_against_measurements": ["On 24 measured vertical ionisation energies of transition metals' compounds (d⁰ and d¹⁰ halides and oxides, metallocenes and two carbonyls), ωB97M-V is off by a mean of 0.22 eV (2.3%), which passes the limit of 5% that was set beforehand, as do its trends. It had no case like this one, so this counts as unchecked.", "On 23 measured adiabatic ionisation energies of transition metals' compounds (small oxides, carbonyls, Cp compounds and three monofluorides), ωB97M-V is off by a mean of 0.22 eV (2.9%), which passes the limit of 5% that was set beforehand, as do its trends. It had no case like this one, so this counts as unchecked.", "On 36 measured adiabatic electron affinities of transition metals' compounds (mostly oxides and carbonyls, with only two halides), ωB97M-V is off by a mean of 0.20 eV (9.8%), which passes the limit of 12% that was set beforehand, as do its trends. It had no case like this one, so this counts as unchecked.", "On 14 measured vertical detachment energies (two thirds of them of metal halides' closed-shell anions), ωB97M-V is off by a mean of 0.13 eV (2.7%), but that is too few to judge. It gave no value for 1 more. Its mean signed error is -2.0%, and its largest is 0.22 eV. Its differences between related molecules are 17% off, and 5 of the 5 that are clearly not zero have the right sign. The other methods' mean errors are PBE0-D3(BJ) 11.1% on 14, r²SCAN-D4 15.0% on 14, B2GP-PLYP-D3(BJ) 5.4% on 14, CCSD(T) 1.2% on 14.", "On 16 measured thresholds of dissociative ionisation (of halomethanes, three hydrides and three carbonyls), ωB97M-V is off by a mean of 0.25 eV (2.1%), which passes the limit of 3% that was set beforehand, as do its trends. It had no case like this one, so this counts as unchecked.", "Vertical affinities and the other thresholds have no check of their own."], "check_of_the_search": "120 of these molecules, of up to 25 atoms, were drawn at random and calculated again from other starts, with twice the search. Of 63 main-group ones, 59 kept their ionisation energies and adiabatic affinity within 0.05 eV (about 0.5% of an ionisation energy), and in 1 a value changed by over 0.2 eV or only one search found the ion. Of 57 with a transition metal, 54 kept their ionisation energies and adiabatic affinity within 0.05 eV (about 0.5% of an ionisation energy), and in none a value changed by over 0.2 eV or only one search found the ion.", "check_in_a_second_code": "Psi4 1.11 repeated ωB97M-V's single points for 56 small molecules drawn at random, from its own first guess and with no search for the electronic state. Of 99 adiabatic ionisation energies and affinities, 88 agree within 0.02 eV (about 0.2% of an ionisation energy, or 1% of an affinity), and 9 differ by over 0.1 eV. In 8 of those Psi4's total energies are the higher, as they would be if it stopped in a higher state. The median difference is 0.3 meV. ", "doubts": ["Some of these results are doubtful; see the notes after them."], "ionisation": {"vertical_ionisation_energy": {"eV": {"ωB97M-V": 7.64, "PBE0-D3(BJ)": 7.67, "r²SCAN-D4": 7.74, "B2GP-PLYP-D3(BJ)": 7.64, "CCSD(T)": 7.65}, "agreement": "They agree on its sign, and span 0.10 eV (1% of ωB97M-V's).", "of_which_eV": {"spin–orbit": 0.01}}, "adiabatic_ionisation_energy": {"eV": {"ωB97M-V": 7.26, "PBE0-D3(BJ)": 7.22, "r²SCAN-D4": 7.24, "B2GP-PLYP-D3(BJ)": 7.24, "CCSD(T)": 7.29}, "agreement": "They agree on its sign, and span 0.07 eV (1% of ωB97M-V's).", "of_which_eV": {"zero-point": 0.03, "spin–orbit": -0.02}}, "the_ion's_relaxation_from_the_neutral's_structure_in_ωB97M-V_eV": -0.38, "the_orbital_that_is_emptied_in_ωB97M-V": {"percent_on": {"Hf 5d": 64, "Hf 6s": 29, "beyond the free atoms' filled and partly filled shells": 7}, "rms_radius_Å": 1.6, "without_that_electron_it_is_a": "singlet"}}, "attachment": {"vertical_electron_affinity": {"eV": {"ωB97M-V": 0.99, "PBE0-D3(BJ)": 0.91, "r²SCAN-D4": 0.84, "B2GP-PLYP-D3(BJ)": 1.03, "CCSD(T)": 1.14}, "agreement": "They agree on its sign, and span 0.30 eV (30% of ωB97M-V's).", "of_which_eV": {"spin–orbit": 0.01}}, "adiabatic_electron_affinity": {"eV": {"ωB97M-V": 1.03, "PBE0-D3(BJ)": 0.92, "r²SCAN-D4": 0.85, "B2GP-PLYP-D3(BJ)": 1.06, "CCSD(T)": 1.19}, "agreement": "They agree on its sign, and span 0.34 eV (33% of ωB97M-V's).", "of_which_eV": {"zero-point": 0.02, "spin–orbit": 0.01}}, "anion's_vertical_detachment_energy": {"eV": {"ωB97M-V": 1.12, "PBE0-D3(BJ)": 1.02, "r²SCAN-D4": 0.95, "B2GP-PLYP-D3(BJ)": 1.14, "CCSD(T)": 1.26}, "agreement": "They agree on its sign, and span 0.31 eV (28% of ωB97M-V's).", "of_which_eV": {"spin–orbit": 0.02}}, "the_ion's_relaxation_from_the_neutral's_structure_in_ωB97M-V_eV": -0.03, "the_extra_electron's_orbital_in_the_relaxed_anion_in_ωB97M-V": {"percent_on": {"Hf 5d": 53, "Hf 6s": 39, "beyond the free atoms' filled and partly filled shells": 7}, "rms_radius_Å": 2.1, "without_that_electron_it_is_a": "doublet"}}, "breaking": {"a_threshold_is": "The least energy that an electron has to bring, for two parts at rest in their lowest forms. An ion can appear later than that, since no barrier or rate of breaking is calculated, and attachment happens only at the molecule's resonances, which aren't calculated either. A negative threshold means that the step gives out energy. To break a bond into neutrals or an ion pair, an electron usually has to excite the molecule first, which can take several eV more than the energy given. Only the breaks that are listed were calculated, and another, such as one within a ligand or the loss of H2 or HX, may need less.", "breaks": [{"parts": [{"species": "HfCl2", "name": "hafnium dichloride", "spins": {"HfCl2": "singlet", "HfCl2⁺": "doublet", "HfCl2⁻": "doublet"}, "in_ωB97M-V_eV": {"adiabatic ionisation energy": 7.66, "adiabatic electron affinity": 1.25}}, {"species": "CH3", "name": "methyl radical", "spins": {"CH3": "doublet", "CH3⁺": "singlet", "CH3⁻": "singlet"}, "in_ωB97M-V_eV": {"adiabatic ionisation energy": 9.74, "adiabatic electron affinity": 0.05}}], "thresholds": [{"bond dissociation energy at 0 K": "HfMeCl2 → HfCl2 + CH3", "eV": {"ωB97M-V": 3.03, "PBE0-D3(BJ)": 3.19, "r²SCAN-D4": 3.19, "B2GP-PLYP-D3(BJ)": 3.11, "CCSD(T)": 3.03}, "agreement": "They agree on its sign, and span 0.16 eV (5% of ωB97M-V's).", "of_which_eV": {"zero-point": -0.11, "spin–orbit": -0.03}}, {"dissociative ionisation": "e⁻ + HfMeCl2 → HfCl2⁺ + CH3 + 2 e⁻", "eV": {"ωB97M-V": 10.7, "PBE0-D3(BJ)": 10.59, "r²SCAN-D4": 10.53, "B2GP-PLYP-D3(BJ)": 10.58, "CCSD(T)": 10.65}, "agreement": "They agree on its sign, and span 0.17 eV (2% of ωB97M-V's).", "of_which_eV": {"zero-point": -0.1, "spin–orbit": 0.01}, "dissociation_energy_of_HfMeCl2⁺_into_these_in_ωB97M-V_eV": 3.44}, {"dissociative ionisation": "e⁻ + HfMeCl2 → HfCl2 + CH3⁺ + 2 e⁻", "eV": {"ωB97M-V": 12.77, "PBE0-D3(BJ)": 13.18, "r²SCAN-D4": 13.34, "B2GP-PLYP-D3(BJ)": 12.89, "CCSD(T)": 12.84}, "agreement": "They agree on its sign, and span 0.57 eV (4% of ωB97M-V's).", "of_which_eV": {"zero-point": -0.07, "spin–orbit": -0.03}, "dissociation_energy_of_HfMeCl2⁺_into_these_in_ωB97M-V_eV": 5.51}, {"dissociative attachment": "e⁻ + HfMeCl2 → HfCl2⁻ + CH3", "eV": {"ωB97M-V": 1.78, "PBE0-D3(BJ)": 1.91, "r²SCAN-D4": 1.95, "B2GP-PLYP-D3(BJ)": 1.76, "CCSD(T)": 1.69}, "agreement": "They agree on its sign, and span 0.26 eV (15% of ωB97M-V's).", "of_which_eV": {"zero-point": -0.12, "spin–orbit": -0.08}, "dissociation_energy_of_HfMeCl2⁻_into_these_in_ωB97M-V_eV": 2.81}, {"dissociative attachment": "e⁻ + HfMeCl2 → HfCl2 + CH3⁻", "eV": {"ωB97M-V": 2.98, "PBE0-D3(BJ)": 3.26, "r²SCAN-D4": 3.32, "B2GP-PLYP-D3(BJ)": 3.16, "CCSD(T)": 2.98}, "agreement": "They agree on its sign, and span 0.34 eV (11% of ωB97M-V's).", "of_which_eV": {"zero-point": -0.14, "spin–orbit": -0.03}, "dissociation_energy_of_HfMeCl2⁻_into_these_in_ωB97M-V_eV": 4.01}, {"ion pair": "e⁻ + HfMeCl2 → HfCl2⁺ + CH3⁻ + e⁻", "eV": {"ωB97M-V": 10.64, "PBE0-D3(BJ)": 10.67, "r²SCAN-D4": 10.66, "B2GP-PLYP-D3(BJ)": 10.63, "CCSD(T)": 10.6}, "agreement": "They agree on its sign, and span 0.07 eV (1% of ωB97M-V's).", "of_which_eV": {"zero-point": -0.13, "spin–orbit": 0.01}}]}, {"parts": [{"species": "HfMeCl", "name": "chloro(methyl)hafnium", "spins": {"HfMeCl": "singlet", "HfMeCl⁺": "doublet", "HfMeCl⁻": "doublet"}, "in_ωB97M-V_eV": {"adiabatic ionisation energy": 6.99, "adiabatic electron affinity": 0.8}}, {"species": "Cl", "name": "chlorine atom", "spins": {"Cl": "doublet", "Cl⁺": "triplet", "Cl⁻": "singlet"}, "in_ωB97M-V_eV": {"adiabatic ionisation energy": 12.99, "adiabatic electron affinity": 3.59}}], "thresholds": [{"bond dissociation energy at 0 K": "HfMeCl2 → HfMeCl + Cl", "eV": {"ωB97M-V": 5.22, "PBE0-D3(BJ)": 5.33, "r²SCAN-D4": 5.49, "B2GP-PLYP-D3(BJ)": 5.3, "CCSD(T)": 5.2}, "agreement": "They agree on its sign, and span 0.29 eV (6% of ωB97M-V's).", "of_which_eV": {"zero-point": -0.05, "spin–orbit": -0.09}}, {"dissociative ionisation": "e⁻ + HfMeCl2 → HfMeCl⁺ + Cl + 2 e⁻", "eV": {"ωB97M-V": 12.21, "PBE0-D3(BJ)": 12.12, "r²SCAN-D4": 12.23, "B2GP-PLYP-D3(BJ)": 12.16, "CCSD(T)": 12.23}, "agreement": "They agree on its sign, and span 0.11 eV (1% of ωB97M-V's).", "of_which_eV": {"zero-point": -0.03, "spin–orbit": -0.05}, "dissociation_energy_of_HfMeCl2⁺_into_these_in_ωB97M-V_eV": 4.96}, {"dissociative ionisation": "e⁻ + HfMeCl2 → HfMeCl + Cl⁺ + 2 e⁻", "eV": {"ωB97M-V": 18.21, "PBE0-D3(BJ)": 18.3, "r²SCAN-D4": 18.52, "B2GP-PLYP-D3(BJ)": 18.18, "CCSD(T)": 18.1}, "agreement": "They agree on its sign, and span 0.42 eV (2% of ωB97M-V's).", "of_which_eV": {"zero-point": -0.05, "spin–orbit": -0.07}, "dissociation_energy_of_HfMeCl2⁺_into_these_in_ωB97M-V_eV": 10.95}, {"dissociative attachment": "e⁻ + HfMeCl2 → HfMeCl⁻ + Cl", "eV": {"ωB97M-V": 4.42, "PBE0-D3(BJ)": 4.52, "r²SCAN-D4": 4.7, "B2GP-PLYP-D3(BJ)": 4.46, "CCSD(T)": 4.31}, "agreement": "They agree on its sign, and span 0.39 eV (9% of ωB97M-V's).", "of_which_eV": {"zero-point": -0.08, "spin–orbit": -0.12}, "dissociation_energy_of_HfMeCl2⁻_into_these_in_ωB97M-V_eV": 5.45}, {"dissociative attachment": "e⁻ + HfMeCl2 → HfMeCl + Cl⁻", "eV": {"ωB97M-V": 1.63, "PBE0-D3(BJ)": 1.81, "r²SCAN-D4": 1.92, "B2GP-PLYP-D3(BJ)": 1.79, "CCSD(T)": 1.68}, "agreement": "They agree on its sign, and span 0.29 eV (18% of ωB97M-V's).", "of_which_eV": {"zero-point": -0.05, "spin–orbit": -0.05}, "dissociation_energy_of_HfMeCl2⁻_into_these_in_ωB97M-V_eV": 2.67}, {"ion pair": "e⁻ + HfMeCl2 → HfMeCl⁺ + Cl⁻ + e⁻", "eV": {"ωB97M-V": 8.63, "PBE0-D3(BJ)": 8.6, "r²SCAN-D4": 8.66, "B2GP-PLYP-D3(BJ)": 8.65, "CCSD(T)": 8.71}, "agreement": "They agree on its sign, and span 0.11 eV (1% of ωB97M-V's).", "of_which_eV": {"zero-point": -0.03, "spin–orbit": -0.01}}]}], "notes": ["In ωB97M-V the lowest dissociative ionisation here is e⁻ + HfMeCl2 → HfCl2⁺ + CH3 + 2 e⁻, at 10.70 eV. It's the lowest in the other methods too.", "In ωB97M-V the lowest dissociative attachment here is e⁻ + HfMeCl2 → HfMeCl + Cl⁻, at 1.63 eV. Another is lower in B2GP-PLYP-D3(BJ)."]}, "structures": [{"species": "HfMeCl2", "spin": "doublet", "⟨S²⟩_in_ωB97M-V": 0.75, "in_ωB97X-D3(BJ)": {"parts": [{"part": "Hf", "count": 1, "Hirshfeld_charge_e": 0.61, "Hirshfeld_spin": 0.93}, {"part": "Me", "count": 1, "distances_Å": {"Hf–C": 2.199}, "Hirshfeld_charge_e": -0.18, "Hirshfeld_spin": 0.03}, {"part": "Cl", "count": 2, "distances_Å": {"Hf–Cl": 2.343}, "Hirshfeld_charge_e": -0.22, "Hirshfeld_spin": 0.02}], "angles_degrees": {"C–Hf–Cl": [115, 116], "Cl–Hf–Cl": [129]}, "zero_point_energy_eV": 0.976, "harmonic_wavenumbers_cm⁻¹": "31 38 80 116 370 379 425 502 517 1201 1428 1429 3017 3094 3115", "atoms_Å": "Hf 0.000 0.000 0.000; C 1.633 -1.424 -0.373; H 2.580 -1.083 0.064; H 1.797 -1.537 -1.454; H 1.417 -2.421 0.029; Cl -2.117 -0.949 0.327; Cl 0.648 2.247 0.142"}}, {"species": "HfMeCl2⁺", "spin": "singlet", "spins_relaxed": ["singlet", "triplet"], "starts_relaxed": {"by the learned potential": 44, "by DFT": 9}, "in_ωB97X-D3(BJ)": {"parts": [{"part": "Hf", "count": 1, "Hirshfeld_charge_e": 1.1}, {"part": "Me", "count": 1, "distances_Å": {"Hf–C": 2.129}, "Hirshfeld_charge_e": -0.02}, {"part": "Cl", "count": 2, "distances_Å": {"Hf–Cl": 2.258}, "Hirshfeld_charge_e": -0.04}], "angles_degrees": {"C–Hf–Cl": [104, 105], "Cl–Hf–Cl": [111]}, "zero_point_energy_eV": 1.004, "harmonic_wavenumbers_cm⁻¹": "96 118 127 146 437 439 465 555 558 1228 1392 1404 3013 3101 3115", "atoms_Å": "Hf 0.000 0.000 0.000; C 1.850 -1.051 0.055; H 1.983 -1.556 1.022; H 2.699 -0.370 -0.082; H 1.894 -1.798 -0.750; Cl 0.144 1.496 1.686; Cl -0.007 1.025 -2.012"}}, {"species": "HfMeCl2⁻", "spin": "singlet", "spins_relaxed": ["singlet", "triplet"], "starts_relaxed": {"by the learned potential": 44, "by DFT": 14}, "in_ωB97X-D3(BJ)": {"parts": [{"part": "Hf", "count": 1, "Hirshfeld_charge_e": 0.04}, {"part": "Me", "count": 1, "distances_Å": {"Hf–C": 2.228}, "Hirshfeld_charge_e": -0.34}, {"part": "Cl", "count": 2, "distances_Å": {"Hf–Cl": 2.403}, "Hirshfeld_charge_e": -0.34}], "angles_degrees": {"C–Hf–Cl": [108, 117], "Cl–Hf–Cl": [135]}, "zero_point_energy_eV": 0.953, "harmonic_wavenumbers_cm⁻¹": "50 67 73 86 313 322 400 435 486 1141 1425 1436 2983 3060 3090", "atoms_Å": "Hf 0.000 0.000 0.000; C 1.603 -1.483 -0.441; H 2.618 -1.071 -0.384; H 1.454 -1.887 -1.455; H 1.531 -2.312 0.280; Cl -2.108 -1.149 -0.097; Cl 0.697 2.251 0.449"}}], "notes_on_the_results": {"doubts": ["In the reference determinant of CCSD(T), HfCl2 is a mixture of spins (⟨S²⟩ is 0.51, against 0.00 for a pure singlet), which makes CCSD(T) and B2GP-PLYP-D3(BJ) less sure.", "In the reference determinant of CCSD(T), HfMeCl is a mixture of spins (⟨S²⟩ is 0.49, against 0.00 for a pure singlet), which makes CCSD(T) less sure."]}, "run_times": ["ωB97X-D3(BJ) relaxations of a neutral species, with its vibrations, and its single points in four functionals and with spin–orbit coupling, and its ions at that structure, its Hartree–Fock orbitals and its dipole in small fields, in PySCF, 5 runs (1 to 7 atoms): 20 to 868 s each on 4 vCPUs (AMD EPYC).", "CCSD(T) in a quadruple-zeta basis, in PySCF, 6 runs (7 atoms): 118 to 1,022 s each on 16 vCPUs (AMD EPYC, Intel Xeon).", "search over the ions' shapes, conformers and spins, with the learned potential OrbMol-v2, 4 runs (3 to 7 atoms): 21 to 39 s each on 4 vCPUs (AMD EPYC).", "ωB97X-D3(BJ) relaxations of a cation, with its vibrations, and its single points in four functionals and with spin–orbit coupling, in PySCF, 5 runs (1 to 7 atoms): 14 to 760 s each on 4 vCPUs (AMD EPYC, Intel Xeon).", "ωB97X-D3(BJ) relaxations of an anion, with its vibrations, and its single points in four functionals and with spin–orbit coupling, in PySCF, 5 runs (1 to 7 atoms): 13 to 967 s each on 4 vCPUs (AMD EPYC, Intel Xeon).", "CCSD(T) in a quadruple-zeta basis, in PySCF, 6 runs (3 to 6 atoms): 186 to 742 s each on 8 vCPUs (AMD EPYC, Intel Xeon).", "CCSD(T) in a quadruple-zeta basis, in PySCF, 6 runs (1 to 4 atoms): 6 to 14 s each on 4 vCPUs (AMD EPYC).", "search over shapes, conformers and spins, with the learned potential OrbMol-v2 (6 atoms): 22 s on 4 vCPUs (AMD EPYC)."]}